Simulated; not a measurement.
{"defect": "N in place of O", "place": "4.7 Å from the electrode's outer plane at interface 1, in the amorphous HfO₂", "stack": "amorphous HfO₂ between TiN(001) electrodes with 5.2 more O per nm²", "series": ["N in place of O, in a stack of amorphous HfO₂ between TiN(001) electrodes with 5.2 more O per nm², by its depth"], "model": "The clean cell has 301 atoms and an area of 116 Å², with sides of 10.8 and 10.8 Å. It repeats the electrode and the oxide with no vacuum, so it's a shorted capacitor with two interfaces, whose outer planes of metal are 20.0 Å apart. The electrode is 5 atomic planes of rock-salt TiN(001). It has r²SCAN's lattice. The oxide has 6 O atoms beyond its formula for each interface. So thin a glass lies partly in layers along the electrodes. In r²SCAN this glass's bands lie about 0.3 eV higher in its middle than near its faces, which a charged defect feels, and which the given edges average out. The learned potential PET-MAD melted the oxide and cooled it over 19 ps to its bulk's density, with springs that kept the electrode whole and the layers from mixing. r²SCAN took the lowest of 3 such stacks, tried 14 local disturbances on it (none of the last round lowered it by over 0.06 eV), and relaxed its atoms and period. It is one model, and a real interface has many structures. A barrier comes from a straight line through the oxide's inner potentials, extended towards the metal, though in a glass they can bend. ", "method": "Plane-wave PAW DFT, with waves that fade out about a cutoff of 510 eV and end at 561, a shifted 2×2×1 k-mesh and 0.2 eV of Gaussian smearing, extrapolated to none. The meta-GGA r²SCAN and the screened hybrid HSE06 each relaxed all the atoms, and the meta-GGA LAK is a single point on r²SCAN's structures. Each functional's last run had a search for lower electronic states, and a free spin unless a note says otherwise. A hybrid gives the oxide the widest gap of these, and is the least suited to the metal. The learned potential PET-MAD relaxed 27 starts at this site. r²SCAN relaxed 3 of the resulting forms, and then the lowest with its ions moved as for a higher and a lower charge. HSE06 began from r²SCAN's lowest, from any near rival of another charge, and with those moves if a level lay near the Fermi level. Before r²SCAN's lowest form was chosen, another learned potential relaxed 64 distortions of the best so far, and r²SCAN relaxed 1 of the new forms that it gave. The lattice is the clean stack's. Every formation energy includes r²SCAN's step to a 4×4×1 mesh, which is −0.07 eV. The oxide's band edges are its bulk's in the same functional, lined up by the potential at its inner atoms. A glass's lie in the tails of its bands. The cell is neutral, so any charge on the defect comes from the electrodes, whose Fermi level sets it. Every value is for this cell's 8.6 × 10¹³ defects per cm², with no correction to a lone defect. Inside the oxide that density favours smaller charges, lowers a positive defect's levels and raises a negative one's. No value has vibrations or temperature.", "known_errors": "Against 10 measured barriers for electrons, in stacks with stoichiometric interfaces, HSE06 was 1.34 eV off on average (42% of their size), mostly too low. That failed our check, as it did no better between like cases than predicting no change. Against 8 measured barriers for electrons, in stacks with oxidised interfaces, HSE06 was 0.80 eV off on average (25% of their size), mostly too low. That failed our check, as it did no better between like cases than predicting no change. A defect's shift of the barrier had the measured sign in 9 of 9 cases in HSE06, as a median over sites, though 7 of those medians were under 0.1 eV. No formation energy or size of a shift was checked. Where this model's barriers differ from a real gate's, a defect inside the oxide can take another charge there, and its energy differs by about its charge times that. In r²SCAN, doubling the cell's area (at one k-point) lowered the formation energies of charged defects inside the oxide by 0.07 to 0.21 eV in HfO₂ (four cases, averaging 3.5% of their mean size) and by 0.4 to 0.5 eV in SiO₂ (three, 23%). It moved two in amorphous Al₂O₃ by −0.1 and +0.7 eV, the second of which had rebuilt the small cell's glass, and two at an interface by up to 0.06 eV. A harder search, from other random starts, agreed within 0.02 eV in 22 of 23 sampled cases, and lowered one O vacancy in a glass by 1.4 eV (23%). Both used only PET-MAD. Further starts from another learned potential lowered 5 of 50 cases by over 0.1 eV, by a median of 0.4 eV (19%) and up to 4.8, and the method says whether this case had those. No search annealed, so a lower form can still be missed, above all in a glass.", "notes": ["In HSE06 the bonding also changed over 5 Å from the defect (O239–Hf270), which is particular to this model, and the bands' shifts include that dipole."], "conventions": "A formation energy exchanges atoms with N₂ molecules and O₂ molecules. Edges and peaks count from the Fermi level, and the near atoms' places from the defect, with z rising through the oxide from interface 1 to 2. The barrier runs from the Fermi level to the oxide's conduction edge, and HSE06's is for its own relaxed stack. The bands' shift fades towards a far electrode because the two are shorted. A peak is one in the density of Kohn–Sham states on the oxide's atoms near the defect, between −5 and +2.8 eV, and isn't a charge transition level. An orbital of both spins that lay wholly on those atoms would count as two states. The defect's charge state counts from the clean site, and is inferred from the count of electrons, the spin and the electrode's gain of Bader electrons, where those agree. Other charge states are given if they were found within 0.7 eV in r²SCAN, or 0.35 in HSE06. The electrode's gain is a tenth to four fifths of the charge, since the oxide's polarisation offsets part of it, and its outer layer can take part.", "the_site_in_the_clean_stack_in_r²SCAN": [{"atom": "O142", "bonds_angstrom": ["Hf 2.05", "Hf 2.06", "Hf 2.12"], "bader_charge": -1.34}], "formation_energy_eV": {"HSE06": 4.1, "LAK": 4.26, "r²SCAN": 4.14}, "inferred_charge_state": {"HSE06": "−1", "LAK": "−1", "r²SCAN": "−1"}, "agreement_of_the_functionals": {"formation_energy": "the same sign in all, with a spread of 0.16 eV, or 4% of its mean size"}, "relaxed_structure": {"HSE06": {"bonds_angstrom": {"N302": {"Hf201": 2.08, "Hf134": 2.09, "Hf187": 2.14, "Hf164": 2.17}}, "new_bonds_between_host_atoms_angstrom": {"O239–Hf270": 2.45}, "broken_bonds_angstrom": {"Hf211–O253": 2.91}, "largest_move_of_a_host_atom_angstrom": {"within 5 Å": 0.58, "beyond": 0.32}, "near_atoms_angstrom": {"N302": [0.0, 0.0, 0.0], "Hf201": [1.5, 0.32, -1.4], "Hf134": [-0.45, 1.95, 0.63], "Hf187": [0.2, -1.81, 1.14], "Hf164": [-1.62, -0.49, -1.37], "O212": [-2.21, 1.18, -0.42], "O135": [1.91, -1.64, -0.47], "O233": [-0.95, -2.33, -0.55], "O216": [0.98, 2.25, -0.86], "O192": [0.0, 0.49, -2.8], "O225": [-0.24, -0.77, 2.9], "O136": [0.41, 1.81, 2.63], "O193": [-2.07, 1.71, 1.98], "O268": [3.27, 0.74, -0.58], "O290": [2.08, -1.66, 2.21], "O213": [-3.24, -1.24, -0.31], "Hf280": [3.36, -0.72, 0.81]}}, "r²SCAN": {"bonds_angstrom": {"N302": {"Hf201": 2.08, "Hf134": 2.09, "Hf187": 2.14, "Hf164": 2.18}}, "broken_bonds_angstrom": {"Hf211–O253": 2.86}, "largest_move_of_a_host_atom_angstrom": {"within 5 Å": 0.56, "beyond": 0.28}}}, "other_minima_without_the_electronic_search": {"HSE06": [{"eV_higher": 0.5, "bonded_to": "three Hf"}], "r²SCAN": [{"eV_higher": 0.14, "bonded_to": "four Hf"}, {"eV_higher": 0.46, "bonded_to": "three Hf"}, {"eV_higher": 1.46, "bonded_to": "three Hf and one O"}]}, "electrons": {"HSE06": {"those_edges_as_the_layer_of_defects_shifts_them_eV": {"valence": -2.66, "conduction": 2.9}, "peaks_that_it_adds_in_that_gap": [{"eV": -2.43, "state": "filled", "states_on_the_near_atoms": 1.6, "mostly_on": ["N302", "O212", "O135"]}], "bader_electrons_gained_by_the_electrode": -0.31, "bader_charges": {"N302": -1.77, "Hf201": 2.65, "Hf134": 2.72, "Hf187": 2.72, "Hf164": 2.71}, "their_changes_from_the_clean_stack": {"Hf201": -0.06, "Hf134": -0.06, "Hf187": -0.03, "Hf164": -0.05}, "spin_on_the_near_atoms_muB": 0.0, "shift_of_the_oxide's_bands_eV_by_distance_from_that_interface": {"5 Å": 0.17, "8 Å": 0.17, "11 Å": 0.16, "13 Å": 0.14, "16 Å": 0.1}}, "LAK": {"those_edges_as_the_layer_of_defects_shifts_them_eV": {"valence": -1.95, "conduction": 2.63}, "peaks_that_it_adds_in_that_gap": [{"eV": -1.79, "state": "filled", "states_on_the_near_atoms": 1.6, "mostly_on": ["N302", "O212", "O135"]}], "bader_electrons_gained_by_the_electrode": -0.32, "bader_charges": {"N302": -1.79, "Hf201": 2.66, "Hf164": 2.71}, "their_changes_from_the_clean_stack": {"Hf201": -0.06, "Hf134": -0.06, "Hf187": -0.03, "Hf164": -0.04}, "spin_on_the_near_atoms_muB": 0.0, "shift_of_the_oxide's_bands_eV_by_distance_from_that_interface": {"5 Å": 0.16, "8 Å": 0.17, "11 Å": 0.15, "13 Å": 0.14, "16 Å": 0.09}}, "r²SCAN": {"those_edges_as_the_layer_of_defects_shifts_them_eV": {"valence": -1.88, "conduction": 2.57}, "peaks_that_it_adds_in_that_gap": [{"eV": -1.71, "state": "filled", "states_on_the_near_atoms": 1.6, "mostly_on": ["N302", "O212", "O135"]}], "bader_electrons_gained_by_the_electrode": -0.3, "bader_charges": {"N302": -1.74, "Hf201": 2.61, "Hf134": 2.67, "Hf187": 2.67, "Hf164": 2.66}, "their_changes_from_the_clean_stack": {"Hf201": -0.06, "Hf134": -0.07, "Hf187": -0.03, "Hf164": -0.05}, "spin_on_the_near_atoms_muB": 0.0, "shift_of_the_oxide's_bands_eV_by_distance_from_that_interface": {"5 Å": 0.15, "8 Å": 0.16, "11 Å": 0.15, "13 Å": 0.14, "16 Å": 0.08}}}, "run_times": ["search of the defect's forms with the learned potential PET-MAD (301 atoms): 435 s on 16 vCPUs (Intel Xeon).", "relaxation with r²SCAN, 2 runs (301 atoms): 154 to 1,125 s each on 16 vCPUs (AMD EPYC, AMD EPYC 9755).", "single point with r²SCAN, 5 runs (301 atoms): 286 to 2,798 s each on 32 vCPUs (AMD EPYC, AMD EPYC 9755, Intel Xeon).", "relaxation with r²SCAN, 6 runs (301 atoms): 470 to 1,990 s each on 32 vCPUs (AMD EPYC, Intel Xeon).", "relaxations with a learned potential, and not DFT (301 atoms): 15 s on one shared H100.", "single point with HSE06, 2 runs (301 atoms): 248 to 254 s each on one H200.", "relaxation with HSE06 (301 atoms): 49 s on one H200.", "relaxation with HSE06, 2 runs (301 atoms): 1,663 to 3,513 s each on 60 vCPUs (AMD EPYC).", "single point with HSE06 (301 atoms): 264 s on one H100.", "relaxation with HSE06 (301 atoms): 41 s on one H100.", "single point with LAK, 3 runs (301 atoms): 704 to 2,751 s each on 32 vCPUs (AMD EPYC, AMD EPYC 9755)."]}